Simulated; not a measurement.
{"material": "ScCu₂Ga on InP(001)", "family": "metallic compounds on III–V and II–VI semiconductors", "design": {"semiconductor": "InP", "face": "(001)", "contact": "ScCu2Ga"}, "name": "ScCu₂Ga on InP(001)", "semiconductor": "InP", "semiconductor_face": "(001)", "contact": "ScCu2Ga", "contact_structure": "relaxed from COD 1524876", "contact_space_group": "Fm-3m", "spin": "none, so any magnetic order is left out", "terminating_element": null, "segregated_element": null, "method": "Periodic cells of alternating semiconductor and contact, each with two interfaces and its own orientation of the contact, which takes the strain. The learned potential PET-MAD chose each cell's endings and arrangement. Our DFT code then relaxed all but the semiconductor's middle in r²SCAN (PAW, 480 eV). A barrier joins r²SCAN's Fermi level to the bulk's HSE06 band edges through the electrostatic potential in that middle, with spin–orbit coupling in the valence edge. It and the interface energy are means of the cell's two interfaces. The interface energy is against the bulk semiconductor and the strained contact, whose strain energy is the learned potential's, at the chemical potentials given, which are in the middle of any range that is left free, and against the pure element for any added atoms. That with no reservoir has each cell at the potentials that favour it least, of those that the two crystals allow. A relaxation has settled once its forces are under 0.12 eV/Å and the next step promises under 0.03 eV, or once they are under 0.35 eV/Å and two steps have gained under 0.03 eV.", "check_against_measurements": {"summary": "This method failed its comparison with measurements on such contacts. Against 47 published barriers of cleanly laid contacts on III–V crystals, nearly all pure metals and two on an antimony-covered face, it was 0.30 eV off (root mean square), and 0.19 eV too low on average. The difference between two contacts on one crystal was 0.22 eV off, which is worse than the 0.17 eV of predicting none, though the difference between two semiconductors under one metal did beat that. These compounds, the ordered alloys and interface energies are unchecked. So these values are this method's, and aren't known to be a real contact's.", "properties": {}}, "notes": ["every interface is clean and at 0 K; the search lets the outer 3 to 4 Å of each crystal mix, which for a reactive metal can take up most or all of the contact, as that may be only 11 Å thick", "the search is short and can miss the lowest arrangement, and the barriers have no image lowering or band bending", "the k-mesh is shifted to leave out the zone's centre, so states at a band's very edge aren't sampled; a negative barrier means that the Fermi level lies in the band, and its size is rough", "VASP supplied the band edges' small steps from the k-mesh to the true extrema, and the spin–orbit shift"], "caution": "Some of these results are doubtful; see the notes after them.", "electron_barrier_eV": 0.08, "hole_barrier_eV": 1.26, "hse06_band_gap_eV": 1.34, "interface_energy_J_per_m2": -0.14, "interface_energy_with_no_reservoir_J_per_m2": 0.61, "values_are": "means over the cells", "cells_without_a_result": 0, "barrier_standard_error_eV": 0.18, "barrier_standard_error_is": "from these cells' scatter", "chemical_potentials_against_the_elements_eV": {"In": -0.38, "P": -0.38, "Sc": -0.55, "Cu": -0.27, "Ga": -0.55}, "cells": [{"contact_face": "(100)", "contact_strains_percent": [-3.7, -3.7], "area_angstrom2": 69.7, "formula": "Cu32Ga19In32P38Sc21", "electron_barrier_eV": 0.26, "hole_barrier_eV": 1.08, "interface_energy_J_per_m2": -0.22, "rough_electron_barriers_at_the_semiconductors_upper_and_lower_faces_from_the_field_in_its_middle_eV": [0.16, 0.36], "k_mesh": [4, 4, 1], "largest_force_eV_per_angstrom": 0.049, "relaxation_settled": true, "thickest_mixed_layer_angstrom": 1.2, "contact_atoms": 72, "contact_atoms_over_3.6_angstrom_from_the_semiconductors": 48, "structure_from_the_learned_potential": {"lattice_angstrom": [[8.349, 0.0, 0.0], [0.0, 8.349, 0.0], [-1.647, 1.861, 41.147]], "species": ["Sc", "Ga", "Ga", "Sc", "Ga", "Ga", "Sc", "Sc", "Cu", "Cu", "Cu", "Cu", "Cu", "Cu", "Cu", "Cu", "P", "Ga", "Ga", "Ga", "Sc", "Sc", "Sc", "Sc", "P", "P", "P", "P", "In", "In", "In", "In", "P", "P", "P", "P", "In", "In", "In", "In", "P", "P", "P", "P", "In", "In", "In", "In", "P", "P", "P", "P", "In", "In", "In", "In", "P", "P", "P", "P", "In", "In", "In", "In", "P", "P", "P", "P", "In", "In", "In", "In", "P", "P", "P", "P", "In", "In", "In", "In", "P", "P", "P", "P", "In", "In", "In", "In", "P", "Sc", "P", "P", "P", "Sc", "Sc", "P", "Sc", "Ga", "Ga", "Ga", "Ga", "Sc", "Cu", "Cu", "Cu", "Cu", "Cu", "Cu", "Cu", "Cu", "Sc", "Sc", "Sc", "Sc", "Ga", "Ga", "Ga", "Ga", "Cu", "Cu", "Cu", "Cu", "Cu", "Cu", "Cu", "Cu", "Sc", "Ga", "Sc", "Ga", "Sc", "Ga", "Sc", "Ga", "Cu", "Cu", "Cu", "Cu", "Cu", "Cu", "Cu", "Cu"], "cartesian_positions_angstrom": [[5.59, 2.078, -17.163], [7.717, 4.181, -17.085], [7.722, 8.331, -17.042], [5.567, 6.258, -17.055], [3.508, 4.173, -17.022], [3.509, 8.34, -17.105], [1.425, 6.265, -17.06], [1.482, 2.07, -17.026], [7.72, 2.093, -15.548], [7.695, 6.247, -15.448], [3.582, 2.057, -15.422], [5.666, 4.174, -15.432], [5.638, 8.333, -15.425], [3.483, 6.281, -15.383], [1.583, 8.336, -15.244], [1.536, 4.172, -15.262], [5.729, 2.079, -14.329], [5.624, 6.253, -14.062], [1.399, 6.251, -14.02], [1.426, 2.083, -14.022], [7.713, 0.078, -13.515], [7.713, 4.093, -13.499], [3.757, 0.12, -13.427], [3.754, 4.044, -13.458], [0.017, 6.266, -11.975], [4.231, 6.252, -11.973], [0.027, 2.083, -11.886], [3.963, 2.095, -11.737], [6.142, 2.084, -10.418], [2.015, 6.259, -10.375], [6.214, 6.257, -10.354], [1.977, 2.086, -10.221], [6.292, 4.157, -8.899], [6.291, 0.01, -8.901], [2.078, 4.214, -8.833], [2.081, 8.305, -8.835], [4.192, 4.181, -7.396], [4.192, 8.342, -7.396], [-0.005, 4.188, -7.367], [-0.004, 8.334, -7.37], [4.185, 6.26, -5.912], [4.18, 2.086, -5.925], [-0.011, 6.261, -5.891], [-0.0, 2.085, -5.914], [6.262, 2.087, -4.428], [6.262, 6.262, -4.428], [2.087, 2.087, -4.428], [2.087, 6.262, -4.428], [6.262, 4.174, -2.952], [6.262, 0.0, -2.952], [2.087, 4.174, -2.952], [2.087, 0.0, -2.952], [0.0, 8.349, -1.476], [0.0, 4.174, -1.476], [4.174, 8.349, -1.476], [4.174, 4.174, -1.476], [0.0, 2.087, 0.0], [0.0, 6.262, 0.0], [4.174, 2.087, 0.0], [4.174, 6.262, 0.0], [2.087, 6.262, 1.476], [2.087, 2.087, 1.476], [6.262, 6.262, 1.476], [6.262, 2.087, 1.476], [2.087, 0.0, 2.952], [2.087, 4.174, 2.952], [6.262, 0.0, 2.952], [6.262, 4.174, 2.952], [4.174, 4.174, 4.428], [4.174, 8.349, 4.428], [0.0, 4.174, 4.428], [0.0, 0.0, 4.428], [4.15, 6.258, 5.931], [4.133, 2.086, 5.862], [0.034, 6.261, 5.938], [0.027, 2.094, 5.93], [6.209, 2.088, 7.283], [6.268, 6.106, 7.35], [2.134, 2.094, 7.426], [2.093, 6.326, 7.484], [6.317, 8.278, 8.647], [2.045, 4.201, 8.893], [6.121, 4.081, 8.917], [2.286, 0.068, 9.054], [-0.057, 0.574, 10.042], [8.288, 3.473, 10.184], [4.635, 0.446, 10.442], [4.052, 4.468, 10.454], [4.062, 6.648, 11.97], [2.179, 0.425, 12.105], [8.28, 7.168, 12.186], [7.94, 4.95, 12.257], [3.16, 3.093, 12.543], [5.368, 1.764, 13.156], [2.027, 5.531, 13.184], [8.13, 1.823, 13.281], [5.99, 6.06, 13.662], [3.817, 8.165, 14.447], [8.141, 8.025, 14.476], [8.196, 3.974, 14.532], [3.971, 3.903, 14.627], [1.898, 1.914, 14.94], [7.236, 1.843, 15.556], [1.847, 7.319, 15.598], [5.966, 7.945, 15.717], [1.863, 4.674, 15.75], [6.075, 4.135, 15.782], [4.69, 1.846, 15.778], [4.053, 6.062, 15.803], [7.989, 6.023, 15.944], [8.198, 8.242, 17.42], [8.189, 3.823, 17.509], [3.865, 8.175, 17.513], [3.879, 3.874, 17.503], [6.003, 6.04, 17.552], [6.074, 1.841, 17.792], [1.847, 6.044, 17.8], [1.868, 1.856, 17.79], [6.072, 8.044, 19.161], [3.935, 1.865, 19.246], [6.025, 4.012, 19.149], [4.014, 6.015, 19.178], [1.802, 8.143, 19.252], [8.163, 1.805, 19.292], [1.871, 3.918, 19.26], [8.034, 6.073, 19.121], [1.851, 6.035, 20.791], [8.102, 8.096, 20.884], [1.882, 1.851, 20.896], [8.11, 3.959, 20.801], [6.039, 6.02, 20.892], [3.962, 8.103, 20.807], [6.035, 1.861, 20.801], [3.972, 3.956, 20.867], [3.909, 6.075, 22.457], [1.86, 8.067, 22.456], [4.004, 1.806, 22.451], [1.82, 3.995, 22.42], [8.158, 6.008, 22.481], [6.016, 8.145, 22.483], [8.087, 1.874, 22.438], [6.109, 3.909, 22.503]]}, "structure_relaxed_in_r2scan": {"lattice_angstrom": [[8.349, 0.0, 0.0], [0.0, 8.349, 0.0], [-1.62, 1.857, 41.194]], "species": ["Sc", "Ga", "Ga", "Sc", "Ga", "Ga", "Sc", "Sc", "Cu", "Cu", "Cu", "Cu", "Cu", "Cu", "Cu", "Cu", "P", "Ga", "Ga", "Ga", "Sc", "Sc", "Sc", "Sc", "P", "P", "P", "P", "In", "In", "In", "In", "P", "P", "P", "P", "In", "In", "In", "In", "P", "P", "P", "P", "In", "In", "In", "In", "P", "P", "P", "P", "In", "In", "In", "In", "P", "P", "P", "P", "In", "In", "In", "In", "P", "P", "P", "P", "In", "In", "In", "In", "P", "P", "P", "P", "In", "In", "In", "In", "P", "P", "P", "P", "In", "In", "In", "In", "P", "Sc", "P", "P", "P", "Sc", "Sc", "P", "Sc", "Ga", "Ga", "Ga", "Ga", "Sc", "Cu", "Cu", "Cu", "Cu", "Cu", "Cu", "Cu", "Cu", "Sc", "Sc", "Sc", "Sc", "Ga", "Ga", "Ga", "Ga", "Cu", "Cu", "Cu", "Cu", "Cu", "Cu", "Cu", "Cu", "Sc", "Ga", "Sc", "Ga", "Sc", "Ga", "Sc", "Ga", "Cu", "Cu", "Cu", "Cu", "Cu", "Cu", "Cu", "Cu"], "cartesian_positions_angstrom": [[5.58, 2.08, -17.189], [7.68, 4.18, -17.122], [7.681, 8.33, -17.089], [5.553, 6.251, -17.097], [3.485, 4.174, -17.048], [3.487, 8.341, -17.135], [1.403, 6.271, -17.056], [1.439, 2.069, -17.06], [7.689, 2.099, -15.54], [7.674, 6.225, -15.468], [3.56, 2.045, -15.462], [5.684, 4.175, -15.427], [5.63, 8.325, -15.433], [3.496, 6.304, -15.39], [1.646, 8.344, -15.257], [1.545, 4.178, -15.293], [5.678, 2.074, -14.357], [5.624, 6.252, -14.085], [1.398, 6.256, -14.062], [1.413, 2.09, -14.072], [7.75, 0.053, -13.552], [7.747, 4.112, -13.514], [3.76, 0.156, -13.404], [3.737, 4.015, -13.468], [0.06, 6.262, -11.981], [4.246, 6.248, -11.989], [-0.006, 2.072, -11.892], [3.984, 2.107, -11.7], [6.161, 2.088, -10.39], [2.05, 6.26, -10.374], [6.238, 6.258, -10.371], [1.956, 2.087, -10.226], [6.292, 4.171, -8.879], [6.29, 0.001, -8.884], [2.081, 4.212, -8.824], [2.084, 8.31, -8.826], [4.196, 4.18, -7.395], [4.196, 8.342, -7.394], [-0.0, 4.192, -7.364], [-0.0, 8.332, -7.369], [4.18, 6.261, -5.903], [4.181, 2.087, -5.913], [-0.008, 6.263, -5.88], [0.001, 2.086, -5.906], [6.262, 2.087, -4.428], [6.262, 6.262, -4.428], [2.087, 2.087, -4.428], [2.087, 6.262, -4.428], [6.262, 4.174, -2.952], [6.262, 0.0, -2.952], [2.087, 4.174, -2.952], [2.087, 0.0, -2.952], [0.0, 8.349, -1.476], [0.0, 4.174, -1.476], [4.174, 8.349, -1.476], [4.174, 4.174, -1.476], [0.0, 2.087, 0.0], [0.0, 6.262, 0.0], [4.174, 2.087, 0.0], [4.174, 6.262, 0.0], [2.087, 6.262, 1.476], [2.087, 2.087, 1.476], [6.262, 6.262, 1.476], [6.262, 2.087, 1.476], [2.087, 0.0, 2.952], [2.087, 4.174, 2.952], [6.262, 0.0, 2.952], [6.262, 4.174, 2.952], [4.174, 4.174, 4.428], [4.174, 8.349, 4.428], [0.0, 4.174, 4.428], [0.0, 0.0, 4.428], [4.151, 6.26, 5.92], [4.135, 2.086, 5.864], [0.034, 6.261, 5.926], [0.023, 2.097, 5.932], [6.206, 2.096, 7.306], [6.267, 6.109, 7.351], [2.133, 2.096, 7.434], [2.093, 6.35, 7.482], [6.336, 8.283, 8.659], [2.028, 4.216, 8.869], [6.108, 4.095, 8.935], [2.294, 0.079, 9.05], [-0.065, 0.593, 10.09], [8.291, 3.476, 10.176], [4.648, 0.45, 10.43], [4.009, 4.485, 10.46], [4.053, 6.663, 11.94], [2.219, 0.466, 12.081], [8.303, 7.14, 12.221], [8.018, 4.934, 12.294], [3.189, 3.052, 12.53], [5.385, 1.746, 13.18], [2.068, 5.565, 13.223], [8.136, 1.812, 13.309], [5.994, 6.061, 13.604], [3.806, 8.154, 14.451], [8.141, 8.026, 14.492], [8.188, 3.957, 14.545], [3.986, 3.892, 14.616], [1.903, 1.903, 14.942], [7.201, 1.841, 15.55], [1.842, 7.29, 15.597], [5.951, 7.923, 15.675], [1.859, 4.683, 15.736], [6.072, 4.148, 15.782], [4.655, 1.832, 15.771], [4.07, 6.045, 15.748], [7.954, 6.018, 15.932], [8.192, 8.234, 17.41], [8.199, 3.82, 17.492], [3.852, 8.157, 17.489], [3.87, 3.878, 17.493], [5.985, 6.043, 17.549], [6.064, 1.845, 17.771], [1.839, 6.038, 17.795], [1.869, 1.856, 17.783], [6.064, 8.041, 19.155], [3.948, 1.855, 19.233], [6.032, 4.021, 19.14], [3.991, 6.008, 19.192], [1.803, 8.114, 19.241], [8.132, 1.805, 19.29], [1.878, 3.943, 19.259], [8.023, 6.069, 19.127], [1.838, 6.036, 20.824], [8.098, 8.087, 20.88], [1.87, 1.846, 20.865], [8.111, 3.96, 20.815], [6.032, 6.02, 20.893], [3.96, 8.097, 20.82], [6.031, 1.854, 20.823], [3.971, 3.953, 20.865], [3.906, 6.058, 22.462], [1.85, 8.086, 22.475], [3.988, 1.808, 22.451], [1.833, 3.973, 22.444], [8.142, 6.017, 22.504], [6.037, 8.141, 22.499], [8.093, 1.863, 22.448], [6.108, 3.91, 22.513]]}}, {"contact_face": "(100)", "contact_strains_percent": [-3.7, -3.7], "area_angstrom2": 87.1, "formula": "Cu40Ga22In39P42Sc28", "electron_barrier_eV": -0.1, "hole_barrier_eV": 1.44, "interface_energy_J_per_m2": -0.07, "rough_electron_barriers_at_the_semiconductors_upper_and_lower_faces_from_the_field_in_its_middle_eV": [-0.28, 0.08], "k_mesh": [4, 4, 1], "largest_force_eV_per_angstrom": 0.074, "relaxation_settled": true, "thickest_mixed_layer_angstrom": 2.4, "contact_atoms": 90, "contact_atoms_over_3.6_angstrom_from_the_semiconductors": 58, "structure_from_the_learned_potential": {"lattice_angstrom": [[4.174, 8.349, 0.0], [-8.349, 4.174, 0.0], [-0.303, 3.948, 39.22]], "species": ["Ga", "Ga", "Ga", "Ga", "Ga", "Sc", "Sc", "Sc", "Sc", "Sc", "Cu", "Cu", "Cu", "Cu", "Cu", "Cu", "Cu", "Cu", "Sc", "Sc", "Sc", "P", "P", "P", "Cu", "Cu", "Ga", "In", "Sc", "Sc", "Sc", "In", "Ga", "In", "In", "P", "P", "P", "P", "P", "In", "In", "In", "In", "In", "P", "P", "P", "P", "P", "In", "In", "In", "In", "In", "P", "P", "P", "P", "P", "In", "In", "In", "In", "In", "P", "P", "P", "P", "P", "In", "In", "In", "In", "In", "P", "P", "P", "P", "P", "In", "In", "In", "In", "In", "P", "P", "P", "P", "P", "In", "In", "In", "In", "In", "P", "P", "P", "P", "P", "In", "In", "In", "Sc", "In", "In", "Sc", "P", "P", "P", "P", "Sc", "Sc", "Sc", "Sc", "Sc", "Ga", "Ga", "Ga", "Ga", "Ga", "Cu", "Cu", "Cu", "Cu", "Cu", "Cu", "Cu", "Cu", "Cu", "Cu", "Ga", "Sc", "Sc", "Sc", "Ga", "Sc", "Ga", "Ga", "Ga", "Sc", "Cu", "Cu", "Cu", "Cu", "Cu", "Cu", "Cu", "Cu", "Cu", "Cu", "Sc", "Ga", "Sc", "Ga", "Sc", "Ga", "Sc", "Ga", "Sc", "Ga", "Cu", "Cu", "Cu", "Cu", "Cu", "Cu", "Cu", "Cu", "Cu", "Cu"], "cartesian_positions_angstrom": [[-4.718, 4.866, -16.055], [1.11, 4.05, -16.033], [-2.117, 1.424, -15.953], [-1.442, 7.174, -15.702], [-3.877, 10.624, -15.648], [1.521, 6.937, -15.485], [-1.862, 4.238, -15.848], [-7.481, 5.371, -15.707], [-4.443, 7.696, -15.563], [-0.969, 10.004, -15.437], [3.412, 8.341, -14.17], [-4.106, 3.659, -14.113], [-0.082, 5.222, -14.105], [-2.682, 8.702, -13.763], [-0.42, 7.79, -13.465], [-5.44, 5.574, -13.688], [1.674, 3.587, -13.697], [-6.793, 3.367, -13.576], [-2.546, 5.86, -13.137], [-2.332, 2.017, -13.162], [-4.974, 10.015, -12.938], [0.66, 1.494, -12.972], [-4.494, 7.547, -12.824], [1.744, 7.814, -12.701], [-0.314, 3.511, -12.231], [-1.032, 10.099, -12.716], [0.124, 5.837, -11.739], [-4.322, 3.852, -11.504], [-5.97, 6.447, -10.941], [-0.477, 0.282, -10.967], [0.057, 8.603, -10.746], [-2.74, 10.381, -10.719], [-1.919, 2.801, -10.51], [-2.328, 6.211, -10.242], [2.304, 5.93, -10.064], [-6.448, 4.32, -9.292], [-2.047, 8.471, -8.933], [2.034, 8.349, -8.93], [-6.189, 7.96, -8.773], [-2.072, 4.203, -8.657], [-0.009, 8.385, -7.313], [-4.368, 4.187, -7.507], [-4.136, 8.325, -7.334], [0.044, 0.032, -7.443], [0.078, 4.126, -7.316], [-4.204, 2.148, -5.934], [-4.172, 6.213, -5.918], [-4.164, 10.462, -5.952], [-0.0, 2.041, -5.882], [0.016, 6.266, -5.918], [2.087, 6.262, -4.428], [-2.087, 2.087, -4.428], [-2.087, 6.262, -4.428], [-2.087, 10.436, -4.428], [-6.262, 6.262, -4.428], [2.087, 8.349, -2.952], [-2.087, 4.174, -2.952], [-2.087, 8.349, -2.952], [-6.262, 4.174, -2.952], [2.087, 4.174, -2.952], [-4.174, 8.349, -1.476], [0.0, 0.0, -1.476], [0.0, 4.174, -1.476], [0.0, 8.349, -1.476], [-4.174, 4.174, -1.476], [-4.174, 10.436, 0.0], [0.0, 2.087, 0.0], [0.0, 6.262, 0.0], [-4.174, 2.087, 0.0], [-4.174, 6.262, 0.0], [-2.087, 6.262, 1.476], [-2.087, 10.436, 1.476], [-6.262, 6.262, 1.476], [2.087, 6.262, 1.476], [-2.087, 2.087, 1.476], [-2.087, 8.349, 2.952], [-6.262, 4.174, 2.952], [2.087, 4.174, 2.952], [2.087, 8.349, 2.952], [-2.087, 4.174, 2.952], [0.0, 4.174, 4.428], [0.0, 8.349, 4.428], [-4.174, 4.174, 4.428], [-4.174, 8.349, 4.428], [0.0, 0.0, 4.428], [-0.012, 6.264, 5.905], [-4.17, 2.081, 5.964], [-4.178, 6.266, 5.964], [-4.163, 10.431, 5.904], [-0.001, 2.087, 5.92], [-6.296, 6.216, 7.41], [2.087, 6.263, 7.295], [-2.054, 2.134, 7.411], [-2.061, 6.171, 7.4], [-2.115, 10.528, 7.398], [-2.086, 8.348, 8.781], [-2.013, 4.151, 8.974], [-6.335, 4.197, 8.976], [2.477, 8.281, 8.921], [1.703, 4.239, 8.92], [0.23, 8.608, 9.911], [-4.397, 8.081, 9.915], [-4.175, 4.174, 10.322], [2.091, 6.256, 10.695], [-8.058, 4.626, 10.96], [-0.286, 3.712, 10.958], [-2.082, 8.345, 11.613], [-0.239, 6.49, 11.618], [-3.926, 10.203, 11.63], [0.022, 10.355, 11.779], [-4.189, 6.334, 11.783], [0.01, 2.081, 13.481], [-2.344, 5.62, 13.479], [-1.812, 11.056, 13.489], [-4.845, 8.643, 13.597], [0.686, 8.022, 13.6], [0.559, 4.997, 13.785], [3.641, 7.489, 13.795], [-2.9, 2.542, 13.882], [-5.434, 5.78, 13.886], [-2.081, 8.33, 14.285], [-7.138, 4.475, 15.216], [-1.194, 3.864, 15.209], [-4.16, 4.167, 15.197], [-1.69, 0.829, 15.244], [-6.633, 7.488, 15.265], [2.09, 6.246, 15.261], [-0.746, 6.599, 15.446], [-3.403, 10.061, 15.454], [-0.411, 9.699, 15.47], [-3.746, 6.962, 15.475], [0.012, 2.082, 16.863], [-2.846, 2.546, 16.93], [-5.469, 5.768, 16.959], [-4.645, 11.721, 16.992], [0.858, 7.916, 17.016], [0.472, 4.947, 17.01], [-5.015, 8.738, 16.989], [-2.475, 5.382, 17.015], [-5.863, 2.938, 16.996], [-2.068, 8.327, 17.1], [-0.356, 9.688, 18.542], [-4.15, 4.137, 18.597], [-7.136, 4.585, 18.589], [-6.653, 7.458, 18.613], [-1.226, 3.736, 18.635], [-0.794, 6.588, 18.636], [-3.8, 7.018, 18.568], [-3.405, 10.041, 18.591], [2.116, 6.219, 18.672], [2.533, 9.256, 18.598], [-2.519, 5.398, 20.256], [-2.088, 8.341, 20.194], [-4.978, 8.685, 20.258], [-4.597, 11.721, 20.209], [0.835, 8.001, 20.175], [-2.902, 2.529, 20.233], [-1.689, 11.261, 20.201], [-5.447, 5.758, 20.178], [0.037, 2.06, 20.242], [0.461, 4.945, 20.24], [-4.21, 4.097, 21.928], [-3.992, 6.866, 21.922], [-6.65, 7.302, 21.974], [2.115, 6.33, 21.71], [-0.766, 6.626, 21.748], [-0.414, 9.69, 21.861], [-3.35, 10.113, 21.864], [-7.128, 4.532, 21.943], [2.502, 9.284, 21.9], [-1.186, 3.679, 21.903]]}, "structure_relaxed_in_r2scan": {"lattice_angstrom": [[4.174, 8.349, 0.0], [-8.349, 4.174, 0.0], [-0.312, 3.94, 39.218]], "species": ["Ga", "Ga", "Ga", "Ga", "Ga", "Sc", "Sc", "Sc", "Sc", "Sc", "Cu", "Cu", "Cu", "Cu", "Cu", "Cu", "Cu", "Cu", "Sc", "Sc", "Sc", "P", "P", "P", "Cu", "Cu", "Ga", "In", "Sc", "Sc", "Sc", "In", "Ga", "In", "In", "P", "P", "P", "P", "P", "In", "In", "In", "In", "In", "P", "P", "P", "P", "P", "In", "In", "In", "In", "In", "P", "P", "P", "P", "P", "In", "In", "In", "In", "In", "P", "P", "P", "P", "P", "In", "In", "In", "In", "In", "P", "P", "P", "P", "P", "In", "In", "In", "In", "In", "P", "P", "P", "P", "P", "In", "In", "In", "In", "In", "P", "P", "P", "P", "P", "In", "In", "In", "Sc", "In", "In", "Sc", "P", "P", "P", "P", "Sc", "Sc", "Sc", "Sc", "Sc", "Ga", "Ga", "Ga", "Ga", "Ga", "Cu", "Cu", "Cu", "Cu", "Cu", "Cu", "Cu", "Cu", "Cu", "Cu", "Ga", "Sc", "Sc", "Sc", "Ga", "Sc", "Ga", "Ga", "Ga", "Sc", "Cu", "Cu", "Cu", "Cu", "Cu", "Cu", "Cu", "Cu", "Cu", "Cu", "Sc", "Ga", "Sc", "Ga", "Sc", "Ga", "Sc", "Ga", "Sc", "Ga", "Cu", "Cu", "Cu", "Cu", "Cu", "Cu", "Cu", "Cu", "Cu", "Cu"], "cartesian_positions_angstrom": [[-4.715, 4.876, -16.042], [1.12, 4.061, -16.037], [-2.086, 1.428, -15.966], [-1.427, 7.184, -15.69], [-3.875, 10.614, -15.632], [1.536, 6.958, -15.489], [-1.854, 4.244, -15.815], [-7.494, 5.412, -15.691], [-4.451, 7.683, -15.563], [-0.917, 10.018, -15.43], [3.434, 8.341, -14.144], [-4.08, 3.652, -14.095], [-0.028, 5.242, -14.078], [-2.685, 8.726, -13.796], [-0.42, 7.779, -13.406], [-5.406, 5.553, -13.665], [1.662, 3.538, -13.711], [-6.768, 3.33, -13.642], [-2.544, 5.862, -13.121], [-2.306, 2.035, -13.151], [-5.015, 9.994, -12.919], [0.706, 1.453, -12.949], [-4.483, 7.545, -12.844], [1.761, 7.84, -12.711], [-0.244, 3.506, -12.186], [-1.012, 10.084, -12.719], [0.047, 5.861, -11.704], [-4.344, 3.824, -11.473], [-5.975, 6.485, -10.947], [-0.497, 0.294, -10.97], [0.116, 8.647, -10.726], [-2.734, 10.378, -10.733], [-1.885, 2.791, -10.507], [-2.408, 6.213, -10.216], [2.246, 5.963, -10.06], [-6.429, 4.33, -9.278], [-2.042, 8.48, -8.951], [2.027, 8.319, -8.885], [-6.191, 7.982, -8.763], [-2.097, 4.187, -8.655], [-0.031, 8.381, -7.315], [-4.371, 4.176, -7.501], [-4.128, 8.333, -7.346], [0.042, 0.056, -7.456], [0.065, 4.131, -7.333], [-4.204, 2.141, -5.905], [-4.175, 6.218, -5.905], [-4.162, 10.473, -5.94], [-0.003, 2.055, -5.861], [0.008, 6.262, -5.9], [2.087, 6.262, -4.428], [-2.087, 2.087, -4.428], [-2.087, 6.262, -4.428], [-2.087, 10.436, -4.428], [-6.262, 6.262, -4.428], [2.087, 8.349, -2.952], [-2.087, 4.174, -2.952], [-2.087, 8.349, -2.952], [-6.262, 4.174, -2.952], [2.087, 4.174, -2.952], [-4.174, 8.349, -1.476], [0.0, 0.0, -1.476], [0.0, 4.174, -1.476], [0.0, 8.349, -1.476], [-4.174, 4.174, -1.476], [-4.174, 10.436, 0.0], [0.0, 2.087, 0.0], [0.0, 6.262, 0.0], [-4.174, 2.087, 0.0], [-4.174, 6.262, 0.0], [-2.087, 6.262, 1.476], [-2.087, 10.436, 1.476], [-6.262, 6.262, 1.476], [2.087, 6.262, 1.476], [-2.087, 2.087, 1.476], [-2.087, 8.349, 2.952], [-6.262, 4.174, 2.952], [2.087, 4.174, 2.952], [2.087, 8.349, 2.952], [-2.087, 4.174, 2.952], [0.0, 4.174, 4.428], [0.0, 8.349, 4.428], [-4.174, 4.174, 4.428], [-4.174, 8.349, 4.428], [0.0, 0.0, 4.428], [-0.009, 6.266, 5.886], [-4.16, 2.077, 5.944], [-4.187, 6.272, 5.943], [-4.164, 10.432, 5.884], [0.002, 2.087, 5.903], [-6.295, 6.242, 7.428], [2.089, 6.262, 7.315], [-2.049, 2.107, 7.428], [-2.063, 6.17, 7.4], [-2.112, 10.53, 7.397], [-2.094, 8.352, 8.766], [-2.007, 4.139, 8.948], [-6.335, 4.208, 8.948], [2.468, 8.268, 8.91], [1.713, 4.253, 8.91], [0.237, 8.564, 9.939], [-4.417, 8.12, 9.961], [-4.171, 4.168, 10.29], [2.096, 6.258, 10.876], [-8.085, 4.611, 10.92], [-0.256, 3.739, 10.924], [-2.082, 8.348, 11.586], [-0.298, 6.432, 11.654], [-3.86, 10.279, 11.676], [0.013, 10.369, 11.781], [-4.176, 6.312, 11.786], [0.012, 2.081, 13.413], [-2.333, 5.624, 13.479], [-1.826, 11.056, 13.481], [-4.864, 8.657, 13.548], [0.707, 8.004, 13.56], [0.58, 4.995, 13.779], [3.616, 7.492, 13.791], [-2.901, 2.544, 13.886], [-5.432, 5.777, 13.888], [-2.077, 8.334, 14.254], [-7.148, 4.491, 15.208], [-1.18, 3.846, 15.203], [-4.169, 4.16, 15.197], [-1.685, 0.839, 15.242], [-6.636, 7.486, 15.255], [2.089, 6.244, 15.272], [-0.735, 6.622, 15.449], [-3.41, 10.036, 15.462], [-0.409, 9.681, 15.465], [-3.751, 6.987, 15.461], [0.016, 2.082, 16.886], [-2.855, 2.545, 16.917], [-5.458, 5.779, 16.937], [-4.633, 11.711, 16.98], [0.863, 7.924, 17.029], [0.466, 4.961, 17.002], [-5.023, 8.733, 17.0], [-2.464, 5.385, 16.992], [-5.871, 2.938, 16.979], [-2.075, 8.321, 17.089], [-0.36, 9.684, 18.531], [-4.152, 4.144, 18.578], [-7.126, 4.589, 18.57], [-6.641, 7.461, 18.603], [-1.227, 3.738, 18.623], [-0.795, 6.597, 18.65], [-3.8, 7.015, 18.571], [-3.406, 10.035, 18.59], [2.118, 6.222, 18.691], [2.53, 9.253, 18.587], [-2.522, 5.379, 20.255], [-2.089, 8.348, 20.18], [-4.985, 8.686, 20.273], [-4.579, 11.722, 20.202], [0.844, 8.01, 20.189], [-2.904, 2.52, 20.215], [-1.676, 11.276, 20.193], [-5.443, 5.765, 20.18], [0.037, 2.06, 20.236], [0.454, 4.943, 20.232], [-4.208, 4.092, 21.925], [-3.983, 6.875, 21.918], [-6.664, 7.303, 21.988], [2.116, 6.326, 21.701], [-0.777, 6.643, 21.735], [-0.425, 9.69, 21.862], [-3.331, 10.118, 21.87], [-7.127, 4.533, 21.964], [2.51, 9.285, 21.903], [-1.171, 3.672, 21.904]]}}], "notes_on_the_results": {"notes": ["in cell 1 the two interfaces together are rich in the semiconductor's anions, as the search could choose among a face's endings and add atoms; a real contact with fewer to draw on could have another barrier", "at electron barriers under 0.09 eV the Fermi level is inside r²SCAN's own conduction band, whose electrons may hold the barrier up", "in 1 of its 2 cells the two crystals have mixed, so the interface isn't abrupt: the barrier there is that of the mixed layer found, and not of the contact's own crystal and face, and the interface energy includes the heat of that reaction, as far as this thin cell and short search let it go", "the search could add or remove atoms at the chemical potentials given, as if from a reservoir, and the interface energy includes what that gained; had the two crystals been their only source, with pure elements left over, the same cells would give 0.61 J/m², or less if those elements reacted in turn"]}, "run_times": ["structure search with the learned potential PET-MAD, 2 runs (142 to 171 atoms): 774 to 888 s each on 16 vCPUs (AMD EPYC, Intel Xeon).", "r²SCAN relaxation in our DFT code, 2 runs (142 to 171 atoms): 182 to 450 s each on 16 vCPUs (AMD EPYC).", "r²SCAN single point in our DFT code (142 atoms): 1,217 s on 16 vCPUs (AMD EPYC).", "r²SCAN single point in our DFT code (171 atoms): 297 s on 60 vCPUs (AMD EPYC)."]}